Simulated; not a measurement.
{"series": "The inversion domain boundary of the type IDB* on (1 0 -1 0) in wurtzite AlN, by biaxial strain", "what_changes": "the biaxial strain", "about": "These values are gathered from the members' own records, and the series may have further members that aren't given here. A pair of members is compared in the methods that have both. The methods disagree on it if two put it in opposite orders, each by more than any stated margin, and it's otherwise too close to tell if one is within that margin. Signs are counted likewise. A percentage is null where the mean size is within the margin. Agreement between methods doesn't show that they're right.", "quantities": [{"quantity": "the fault's energy, in mJ/m²", "methods_and_checks": [{"for": ["−2% of biaxial strain", "+2% of biaxial strain"], "about": "r²SCAN relaxed a member in the DFT code, with plane waves and PAW, and any other functional is a single point on that structure, scaled to its own volume but for HSE06 and TASK. The strain lies in the fault's plane, and the crystal is free along the normal. Boundaries of this sort haven't been checked against measurements. The effect of strain or of carriers hasn't been checked against measurements."}, {"for": ["none"], "about": "r²SCAN relaxed a member in the DFT code, with plane waves and PAW, and any other functional is a single point on that structure, scaled to its own volume but for HSE06 and TASK. Boundaries of this sort haven't been checked against measurements."}], "members": [{"member": "−2% of biaxial strain", "r2SCAN": 309.0, "HSE06": 307.0, "PBEsol": 310.0, "LDA": 325.0}, {"member": "none", "r2SCAN": 245.0, "HSE06": 242.0, "PBEsol": 252.0, "LDA": 265.0}, {"member": "+2% of biaxial strain", "r2SCAN": 170.0, "HSE06": 167.0, "PBEsol": 182.0, "LDA": 193.0}], "agreement": {"margin": 2.0, "all methods": {"on_each_member's_sign": {"agree": 3, "disagree": 0}, "on_each_pair's_order": {"agree": 3, "disagree": 0}}, "HSE06 against r2SCAN": {"on_each_member's_sign": {"agree": 3, "disagree": 0}, "on_each_pair's_order": {"agree": 3, "disagree": 0}, "mean_difference": -2.67, "mean_absolute_difference_as_percent_of_the_mean_size": 1.1, "mean_absolute_difference_in_changes_between_members_as_percent_of_their_mean_size": 0.7}, "PBEsol against r2SCAN": {"on_each_member's_sign": {"agree": 3, "disagree": 0}, "on_each_pair's_order": {"agree": 3, "disagree": 0}, "mean_difference": 6.67, "mean_absolute_difference_as_percent_of_the_mean_size": 2.8, "mean_absolute_difference_in_changes_between_members_as_percent_of_their_mean_size": 7.9}, "LDA against r2SCAN": {"on_each_member's_sign": {"agree": 3, "disagree": 0}, "on_each_pair's_order": {"agree": 3, "disagree": 0}, "mean_difference": 19.7, "mean_absolute_difference_as_percent_of_the_mean_size": 8.1, "mean_absolute_difference_in_changes_between_members_as_percent_of_their_mean_size": 5.0}}}, {"quantity": "the narrowing of the gap in the repeated cell, in eV", "methods_and_checks": [{"for": ["−2% of biaxial strain", "+2% of biaxial strain"], "about": "Repeating the fault confines an edge that it doesn't bind, which lessens a narrowing or makes it negative. A lone fault has no such part. r²SCAN relaxed a member in the DFT code, with plane waves and PAW, and any other functional is a single point on that structure, scaled to its own volume but for HSE06 and TASK. Against 12 measured falls of an exciton's energy at stacking faults, HSE06's narrowing had a median error of 23% (0.03 eV). It was within 15% for six of seven faults in 4H-SiC and 78% too large for the (4,1) fault, and 31 to 52% too small in GaN, ZnO and GaAs. Other boundaries' levels weren't checked. Cells half as long again moved five narrowings by 0.02 eV (14%) on average, and more than doubled 3C-SiC's, which is polar. The effect of strain or of carriers hasn't been checked against measurements."}, {"for": ["none"], "about": "Repeating the fault confines an edge that it doesn't bind, which lessens a narrowing or makes it negative. A lone fault has no such part. r²SCAN relaxed a member in the DFT code, with plane waves and PAW, and any other functional is a single point on that structure, scaled to its own volume but for HSE06 and TASK. Against 12 measured falls of an exciton's energy at stacking faults, HSE06's narrowing had a median error of 23% (0.03 eV). It was within 15% for six of seven faults in 4H-SiC and 78% too large for the (4,1) fault, and 31 to 52% too small in GaN, ZnO and GaAs. Other boundaries' levels weren't checked. Cells half as long again moved five narrowings by 0.02 eV (14%) on average, and more than doubled 3C-SiC's, which is polar."}], "members": [{"member": "−2% of biaxial strain", "HSE06": 0.083, "r2SCAN": 0.084, "TASK": 0.079}, {"member": "none", "HSE06": 0.085, "r2SCAN": 0.088, "TASK": 0.085}, {"member": "+2% of biaxial strain", "HSE06": 0.084, "r2SCAN": 0.075, "TASK": 0.075}], "agreement": {"margin": 0.01, "all methods": {"on_each_member's_sign": {"agree": 3, "disagree": 0}, "on_each_pair's_order": {"agree": 0, "disagree": 0, "too_close_to_tell": 3}}, "r2SCAN against HSE06": {"on_each_member's_sign": {"agree": 3, "disagree": 0}, "on_each_pair's_order": {"agree": 0, "disagree": 0, "too_close_to_tell": 3}, "mean_difference": -0.00167, "mean_absolute_difference_as_percent_of_the_mean_size": 5.2, "mean_absolute_difference_in_changes_between_members_as_percent_of_their_mean_size": null}, "TASK against HSE06": {"on_each_member's_sign": {"agree": 3, "disagree": 0}, "on_each_pair's_order": {"agree": 0, "disagree": 0, "too_close_to_tell": 3}, "mean_difference": -0.00433, "mean_absolute_difference_as_percent_of_the_mean_size": 5.2, "mean_absolute_difference_in_changes_between_members_as_percent_of_their_mean_size": null}}}]}